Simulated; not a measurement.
{"formula": "Cu2TiTe3", "space_group": "C2/m", "property": "point defect", "of": {"defect": "N on Te's site", "site": ["Te", "4i", 0.0859, 0, 0.8317]}, "method": {"name": "HSE06 supercell at one k-point, with the atoms held where r²SCAN left them after a search in PBEsol, and corrected for its size", "program": "VASP 6.6.1, with our DFT code for the band gap and the permittivities, and pydefect 0.10.1 for the correction", "known_error": "Only two deep acceptors' levels were checked, which were 0.06 and 0.13 eV deeper than measured; those tests had no host whose gap r²SCAN closes."}, "notes": ["A shallow level's depth isn't the hybrid's own, since the model takes its mass and permittivity from the study in r²SCAN.", "The remaining notes are on the crystal's structure and ground state.", "r²SCAN puts Cu's and Ag's filled d levels too high, so such a compound's gap is typically 0.6 to 1.1 eV too narrow, and can close."], "caution": "Some of these results are doubtful; see the notes after them.", "structure": {"cell": {"a": 19.987, "b": 4.003, "c": 7.179, "beta": 97.69}, "sites": [["Cu", "4i", 0.0456, 0, 0.1521], ["Cu", "4i", 0.2852, 0, 0.575], ["Ti", "4i", 0.3537, 0, 0.9393], ["Te", "4i", 0.0859, 0, 0.8317], ["Te", "4i", 0.2481, 0, 0.2117], ["Te", "4i", 0.4158, 0, 0.6369]], "relaxed_in": "r²SCAN", "starting_structure": "a measured one from the Crystallography Open Database"}, "values": {"host_band_gap_eV": 0.4, "stable_charges": [0, -1], "transition_levels": [{"charges": "0/-1", "above_valence_band_eV": 0.01, "below_conduction_band_eV": 0.38, "kind": "shallow acceptor"}]}, "ground_state": {"method": "r²SCAN", "program": "our DFT code", "energy_above_hull_meV_per_atom": 0, "magnetic_order": "none"}, "notes_on_the_results": {"notes": ["Charges from +1 to −1 were calculated, in a supercell of 48 atoms whose images lie 10.8 Å apart. There, at one mean-value k-point, away from Γ, VASP relaxed ten defect structures with PBEsol, and then, with r²SCAN, the best at each charge that the defect held. A relaxation stops, often at its first step in the second functional, once it is predicted to gain under 4 meV more in the first or 8 meV in the second, and that gain is counted. One that runs out of steps may have up to 50 meV left. The size correction (after Kumagai and Oba) uses a static permittivity of 14 to 35 by axis, from our DFT code's perturbation theory with r²SCAN. That functional gives this crystal next to no gap, so the permittivity is a rough one, from a coarse k-mesh that avoids the points of high symmetry. Of three sites it is on the one that is lowest at a charge of −1, by 0.63 and 1.31 eV in PBEsol. Its other charges were started only there, and on another site its levels may differ.", "VASP then ran HSE06 on two of the defect's structures and on the perfect cell, with the atoms held. Those are the states that were stable in r²SCAN or might become so, and the hybrid hasn't tested any other charge. The valence-band top is the perfect cell's highest level, moved by r²SCAN's step from its k-point to the true top, and the gap of 0.4 eV is HSE06's by our DFT code. Spin–orbit coupling is left out, and may narrow that gap by up to a few tenths of an eV.", "As the Fermi level rises through the gap, the defect's charge goes from 0 to −1. (0/−1) is shallow: no deeper state of its hole was found, and a hydrogen-like model with a calculated band mass of 0.43 free-electron masses binds it by roughly 0.013 eV. No positive state was found to be stable in the gap.", "Counting from the valence-band top, the study from r²SCAN's energies, in the same gap, has (0/−1) shallow, about 0.013 eV from the valence-band top by a hydrogen-like model.", "At a charge of −1, it has 2 Ti at 1.86 Å and 1 Cu at 1.98 Å, where Te had 2 Cu at 2.54 to 2.65 Å and 2 Ti at 2.76 Å (of which 1 Cu is now 3.14 Å away), and lies 1.0 Å off the site.", "In HSE06 some of the charge is in a band at a charge of 0, so that state is left out.", "These further numbers aren't settled. A state at a charge of 0 isn't counted, since some of the charge is in a band. If it is counted, then by HSE06's own states, at 0 and −1, (0/−1) lies 0.01 eV above the valence-band top. The energy of so spread a hole depends on the cell. At its one k-point, the perfect crystal's highest filled level lies 0.19 eV below the valence-band top, and the hole gains up to 0.11 eV by exchange with itself.", "With so narrow a gap in r²SCAN the bands are far from parabolic, so the band mass is rough, and so is a shallow level's depth. Only the nearest neighbours are listed, so longer bonds may be left out.", "In r²SCAN the crystal's bands meet or nearly do, so its step to the valence-band top is rough.", "The remaining notes are on the crystal's structure and ground state.", "Spin–orbit coupling takes the ground state's density of states at the Fermi level from 0.03 to 0.06 per eV per atom."]}, "run_times": {"this_property": ["Our DFT code, r²SCAN single point (12 atoms, 36 k-points): 7 s on 4 vCPUs (Intel Xeon 6975P-C).", "Our DFT code, HSE06 single point with band energies, 4 runs (12 atoms, 64 k-points): from 3.5 min (bands at 11 k-points) to 7.4 min (bands at 9 k-points) on 16 vCPUs, summing to 22 min.", "Our DFT code, HSE06 single point (12 atoms, 64 k-points): 2.6 min on 16 vCPUs (AMD EPYC).", "Our DFT code, r²SCAN single point with band energies (12 atoms, 80 k-points, bands at 4 k-points): 19 s on 4 vCPUs (AMD EPYC).", "Our DFT code, r²SCAN DFPT permittivity and Born charges with their ground state (12 atoms, 36 k-points): 3.2 min on 16 vCPUs (AMD EPYC).", "Our DFT code, r²SCAN DFPT Γ-point phonons with their ground state (12 atoms, 36 k-points): 15 min on 16 vCPUs (AMD EPYC).", "pydefect, finite-size charge corrections, 10 runs: 2 to 4 s each on 4 vCPUs (AMD EPYC), summing to 30 s.", "Its runs, timed or not, include those on the perfect crystal, and the semilocal search for the defect's structures."]}}